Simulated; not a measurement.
{"formula": "Sr2Sn2Bi", "space_group": "P4/mbm", "property": "Bader charges", "method": {"name": "r²SCAN+rVV10, with Bader's analysis of the density", "program": "our DFT code", "known_error": "In our tests on over 100 crystals, our DFT code's and VASP's mean charges of an element differed by 0.01 e in the median, and by about 0.3 e at most, in perchlorates, where our DFT code's match a calculation with all the electrons."}, "notes": ["A Bader charge is not an oxidation state: in a salt it's usually smaller, and in an alloy it also counts how the atoms share the space.", "Our own script averages the atoms' charges, and gives any maximum of the density on a bond between two like atoms of a non-metal or metalloid to those atoms.", "Electrons between the atoms, as in an electride, count as an atom's unless the density has a maximum there.", "The values leave out spin–orbit coupling."], "structure": {"cell": {"a": 8.265, "c": 4.84}, "sites": [["Sr", "4g", 0.1765, 0.6765, 0], ["Sn", "4h", 0.3777, 0.8777, 0.5], ["Bi", "2b", 0, 0, 0.5]], "relaxed_in": "r²SCAN+rVV10", "starting_structure": "a calculated one from the Alexandria database"}, "values": {"mean_charges_e": {"Sr": 1.35, "Sn": -1.06, "Bi": -0.59}, "mean_basin_volumes_Å3": {"Sr": 21.4, "Sn": 39.4, "Bi": 43.6}}, "ground_state": {"method": "r²SCAN+rVV10", "program": "our DFT code", "energy_above_hull_meV_per_atom": 57, "magnetic_order": "none"}, "run_times": {"this_property": ["Our DFT code, r²SCAN+rVV10 single point with Bader charges (10 atoms, 252 k-points): 42 s on 4 vCPUs (AMD EPYC)."]}}